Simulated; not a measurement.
{"formula": "CaCoZnGa2", "space_group": "P4/mmm", "property": "Bader charges", "method": {"name": "r²SCAN, with Bader's analysis of the density", "program": "our DFT code", "known_error": "In our tests on over 100 crystals, our DFT code's and VASP's mean charges of an element differed by 0.01 e in the median, and by about 0.3 e at most, in perchlorates, where our DFT code's match a calculation with all the electrons."}, "notes": ["A Bader charge is not an oxidation state: in a salt it's usually smaller, and in an alloy it also counts how the atoms share the space.", "Our own script averages the atoms' charges, and gives any maximum of the density on a bond between two like atoms of a non-metal or metalloid to those atoms.", "Electrons between the atoms, as in an electride, count as an atom's unless the density has a maximum there.", "The remaining notes are on the crystal's structure and ground state.", "r²SCAN puts the magnetic metals Cr, Fe and Co too low in energy beside many of their compounds, so one that has been made can seem unstable, most of all where that element is among its competing phases.", "r²SCAN can give a metal moments that are too large, or that the real one lacks, and can choose the wrong order."], "values": {"mean_charges_e": {"Ca": 1.37, "Co": -0.71, "Zn": -0.17, "Ga": -0.25}, "mean_basin_volumes_Å3": {"Ca": 14.9, "Co": 15.2, "Zn": 20.0, "Ga": 22.0}}, "structure": {"cell": {"a": 4.515, "c": 4.615}, "sites": [["Ca", "1a", 0, 0, 0], ["Co", "1d", 0.5, 0.5, 0.5], ["Zn", "1c", 0.5, 0.5, 0], ["Ga", "2e", 0, 0.5, 0.5]], "relaxed_in": "r²SCAN", "starting_structure": "a calculated one from the Alexandria database"}, "ground_state": {"method": "r²SCAN", "program": "our DFT code", "energy_above_hull_meV_per_atom": 127, "magnetic_order": "ferromagnetic"}, "run_times": {"this_property": ["Our DFT code, r²SCAN single point with Bader charges (5 atoms, 1,024 k-points, spin-polarised): 98 s on 4 vCPUs (Intel Xeon)."]}}